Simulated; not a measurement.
{"formula": "RbLiSiH6", "space_group": "P312", "property": "orbital make-up of the electronic states", "method": {"name": "r²SCAN, with Löwdin's projections of the states", "program": "our DFT code", "known_error": "In our tests on 61 crystals, our DFT code and VASP agreed within 0.05 eV on a centre and 1 point on a share nine times in ten, but another choice of orbitals often changes a share by 10 to 60% of itself, and typically moves a centre by 0.1 eV, or by 0.3 for an early metal's d and 0.7 for a metal's p."}, "notes": ["Our DFT code projects the states on free atoms' orbitals, made orthogonal by Löwdin's method, and our own script averages over energy, so counts and shares are approximate.", "A shell's centre is the mean energy of the middle 80% of its filled states, over all its element's atoms, and its marks are the means around their 10% and 90% points. Its count includes its share of the bonds, so a formally empty shell has one too.", "Energies are from the valence-band top, and states are counted down to −12 eV, or −17 for Rb 4p and Si 3p. A shell may have gaps between its marks, so its centre is a mean and needn't be a level. Weight in a distant band can pull a mark far out, and the centre too.", "The shares of the highest filled and the lowest empty state are means over any states that are degenerate with them. Those within 0.3 eV can differ, since a flatter band nearby can outweigh that state.", "These states are calculated without spin–orbit coupling, which would split Rb 4p.", "The remaining notes are on the crystal's structure and ground state.", "The gap in r²SCAN is typically 20 to 30% too narrow, by our tests."], "caution": "Some of these results are doubtful; see the notes after them.", "values": {"filled_shells": {"Rb 4p": {"electrons_per_atom": 6.0, "centre_eV": -10.39, "lower_mark_eV": -10.5, "upper_mark_eV": -10.1}, "Si 3p": {"electrons_per_atom": 2.7, "centre_eV": -3.71, "lower_mark_eV": -4.3, "upper_mark_eV": -3.3}, "H 1s": {"electrons_per_atom": 1.3, "centre_eV": -2.41, "lower_mark_eV": -7.5, "upper_mark_eV": -0.2}}, "shares_within_0.3_eV_of_the_valence_band_top_percent": {"H 1s": 95, "Si 3p": 1, "the rest": 4}, "shares_within_0.3_eV_of_the_conduction_band_bottom_percent": {"H 1s": 1, "Si 3p": 1, "the rest": 98}, "shares_of_the_highest_filled_state_percent": {"H 1s": 96, "the rest": 4}, "shares_of_the_lowest_empty_state_percent": {"the rest": 100}}, "structure": {"cell": {"a": 4.748, "c": 5.828}, "sites": [["Rb", "1a", 0, 0, 0], ["Li", "1d", "1/3", "2/3", 0.5], ["Si", "1f", "2/3", "1/3", 0.5], ["H", "6l", 0.4, 0.0507, 0.6583]], "relaxed_in": "r²SCAN", "starting_structure": "a calculated one from the Alexandria database"}, "ground_state": {"method": "r²SCAN", "program": "our DFT code", "energy_above_hull_meV_per_atom": 43, "magnetic_order": "none"}, "notes_on_the_results": {"notes": ["The highest energy at which Rb 4p holds most of the states is −10.26 eV, and the next band begins 1.20 eV above that.", "The rest of the states lies in shells that aren't named, such as most elements' outer s, or in no orbital, as between the atoms. At the conduction-band bottom it is so large that the named shells are a poor description. Most metals' empty p shells aren't projected on, so their neighbours' counts and shares take in part of that weight."]}, "run_times": {"this_property": ["Our DFT code, r²SCAN single point with density of states (9 atoms, 180 k-points, 1,960-point k-mesh for the density of states): 9 s on 16 vCPUs (Intel Xeon)."]}}